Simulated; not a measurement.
{"formula": "K2Na2NpO4", "space_group": "C2/m", "property": "magnetic ground state among collinear orders", "method": {"name": "r²SCAN+U (U = 1 eV on Np)", "program": "dft", "known_error": "Our tests don't give its error for the magnetic order of a compound of Np or Pu, and it can choose the wrong order, or give one to a crystal that really has none."}, "notes": ["The moments are spins alone, and a site's is that within a sphere whose radius is about 0.4 of its atom's shortest bond.", "The values with spin–orbit coupling rest on a further run, with no atom moved and the spins started along c. All the others leave it out. A small change in an actinide's spin doesn't show that the coupling matters little.", "The moments on neptunium are the spins alone, without the orbital moment, which opposes the spin and is usually as large or larger. The real moments on neptunium, and their order, may be quite different, or they may vanish.", "With spin–orbit coupling a gap in r²SCAN+U is usually too narrow, so it needn't be nearer the real one than the gap without."], "caution": "Some of these results are doubtful; see the notes after them.", "structure": {"cell": {"a": 12.568, "b": 3.631, "c": 8.772, "beta": 127.15}, "sites": [["K", "4i", 0.1818, 0, 0.7925], ["Na", "4i", 0.3536, 0, 0.6132], ["Np", "2a", 0, 0, 0], ["O", "4i", 0.1974, 0, 0.2828], ["O", "4i", 0.4375, 0, 0.1]], "relaxed_in": "r²SCAN+U (U = 1 eV on Np)", "starting_structure": "a calculated one from the Alexandria database"}, "values": {"magnetic_order": "ferromagnetic", "kind_of_order_is_decided_in_this_method": false, "net_moment_μB_per_formula_unit": 3.0, "magnetisation_T": 0.22, "site_moments_μB": {"Np": 2.6}, "with_spin_orbit": {"sizes_of_spin_moments_μB": {"Np": 2.46}, "net_spin_moment_μB_per_formula_unit": 2.86}, "without_it_on_the_same_k_points": {"sizes_of_spin_moments_μB": {"Np": 2.6}, "net_spin_moment_μB_per_formula_unit": 3.0}, "list_of_orders": [{"order": "spins opposed in none of the Np–Np pairs at 3.63 Å, all at 6.54 Å and all at 7.29 Å", "energy_meV_per_magnetic_atom": -1.0}, {"order": "spins opposed in half of the Np–Np pairs at 3.63 Å, 3/4 at 6.54 Å and 3/4 at 7.29 Å", "energy_meV_per_magnetic_atom": -0.9}, {"order": "spins opposed in none of the Np–Np pairs at 3.63 Å, all at 6.54 Å and none at 7.29 Å", "energy_meV_per_magnetic_atom": -0.8}, {"order": "spins opposed in half of the Np–Np pairs at 3.63 Å, 3/4 at 6.54 Å and 1/4 at 7.29 Å", "energy_meV_per_magnetic_atom": -0.8}, {"order": "parallel spins", "energy_meV_per_magnetic_atom": 0}, {"order": "spins opposed in all of the Np–Np pairs at 3.63 Å, half at 6.54 Å and half at 7.29 Å", "energy_meV_per_magnetic_atom": 1.1}]}, "ground_state": {"method": "r²SCAN+U", "program": "dft", "energy_above_hull_meV_per_atom": 23}, "notes_on_the_results": {"notes": ["By their coarse meshes of k-points, the list's energies can be several meV off.", "The magnetic order is undecided, since the lowest states are too close to rank with confidence. One of them has opposed spins and no net moment, and the values are for another.", "This is the lowest state found from eight collinear starts. The list's distances and energies, per Np, are from rougher runs with fewer k-points, on the structure relaxed from parallel spins. With the full k-points, and relaxed only where that promised a gain, the best other state lies 0.1 meV per Np higher. In the rougher runs, an opposed order at +1.1 meV per Np has a gap in r²SCAN+U that is 0.12 eV wider than parallel spins'. The list leaves out further states, from −0.6 up.", "The electrons with a U may settle in several states, and this is the lowest that a search found in this cell."]}}